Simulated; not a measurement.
{"formula": "MgAlO(AsO4)", "space_group": "C2/c", "property": "electronic permittivity and Born charges", "method": {"name": "HSE06 perturbation theory, with the ions held, on the structure from r²SCAN", "program": "dft", "known_error": "In our tests of HSE06 on 19 crystals without moments, the electronic permittivity was typically 2% from the measured one, and at worst 35% too low."}, "notes": ["The indices and the reflectance, at normal incidence, hold well below the gap and above the vibrations, and the polarisability is by Clausius and Mossotti's relation. A single permittivity is a mean over directions, and the single index and the reflectance follow from the mean electronic permittivity. The principal indices are listed lowest first, and the birefringence is their spread.", "Tensors have x along a and y in the plane of a and b, and a Born tensor is that of the atom at its site's listed position, with a row for each direction of the field. An element's sites are numbered in the structure's order.", "The remaining notes are on the crystal's structure and ground state.", "The gap in r²SCAN is typically 20 to 30% too narrow, by our tests."], "caution": "Some of these results are doubtful; see the notes after them.", "values": {"electronic_permittivity": 2.9, "refractive_index": 1.7, "principal_refractive_indices": [1.676, 1.705, 1.724], "birefringence": 0.048, "reflectance_below_the_gap": 0.067, "electronic_polarisability_Å3_per_formula_unit": 8.29, "electronic_permittivity_tensor": [[2.82, 0, -0.03], [0, 2.97, 0], [-0.03, 0, 2.89]], "born_charges_e": [{"site": "Mg", "mean": 2.11, "tensor": [[1.86, 0, -0.28], [0, 2.24, 0], [-0.34, 0, 2.23]]}, {"site": "Al", "mean": 3.29, "tensor": [[3.37, 0.21, 0.17], [0.38, 3.36, 0.32], [0.22, -0.44, 3.14]]}, {"site": "As", "mean": 3.35, "tensor": [[3.24, 0, -0.04], [0, 3.59, 0], [0.04, 0, 3.23]]}, {"site": "O1", "mean": -1.96, "tensor": [[-1.75, 0, 0.37], [0, -1.84, 0], [0.38, 0, -2.3]]}, {"site": "O2", "mean": -1.73, "tensor": [[-1.36, 0.22, 0.34], [0.21, -2.02, -0.33], [0.32, -0.42, -1.8]]}, {"site": "O3", "mean": -1.67, "tensor": [[-2.0, 0.33, -0.45], [0.27, -1.65, 0.17], [-0.47, 0.15, -1.36]]}]}, "structure": {"cell": {"a": 7.261, "b": 8.125, "c": 6.844, "beta": 117.35}, "sites": [["Mg", "4e", 0, 0.298, 0.25], ["Al", "4a", 0, 0, 0], ["As", "4e", 0, 0.6388, 0.25], ["O", "4e", 0, 0.0611, 0.25], ["O", "8f", 0.0101, 0.2426, 0.5528], ["O", "8f", 0.1939, 0.4988, 0.3536]], "relaxed_in": "r²SCAN", "starting_structure": "a calculated one from the Alexandria database"}, "ground_state": {"method": "r²SCAN", "program": "dft", "energy_above_hull_meV_per_atom": 54, "magnetic_order": "none"}, "notes_on_the_results": {"notes": ["Those differ slightly, which adds to the error of any difference between the runs, and can by itself fail a check.", "The field's k-mesh was a little too coarse. So HSE06's response is corrected by two thirds of the change that r²SCAN shows from that mesh to a converged one, since HSE06's electronic permittivity changed by about that share in our tests. Uncorrected, the mean electronic permittivity is 2.88.", "The structure's stability wasn't tested in HSE06. In r²SCAN a vibration at Γ is imaginary, at 51i cm⁻¹."]}, "run_times": {"this_property": ["HSE06 single point (16 atoms, 16 k-points): 18 s on 16 vCPUs (Intel Xeon).", "HSE06 DFPT permittivity and Born charges with their ground state (16 atoms, 16 k-points): 7.4 min on 16 vCPUs (Intel Xeon).", "r²SCAN DFPT permittivity and Born charges with their ground state (16 atoms, 16 k-points): 1.9 min on 4 vCPUs (Intel Xeon).", "r²SCAN DFPT permittivity and Born charges with their ground state (16 atoms, 63 k-points, further k-points of its own for the field's response): 10 s on 16 vCPUs (AMD EPYC).", "Together these used 2.2 vCPU-hours."]}}